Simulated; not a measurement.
{"material": "amorphous Al₇₀Sr₃₀ oxide", "nominal_atomic_percent": {"Al": 29.79, "O": 57.45, "Sr": 12.77}, "how_its_cells_were_made": "The learned potential PET-MAD-S 1.6 cooled 6 melts of about 101 atoms (starting temperature 3500 to 4000 K) at 76 to 89 K/ps, with its pressure corrected to DFT's, to 45% of their starting temperature, and then to 300 K in a few ps. VASP, in r²SCAN+rVV10 without spin, then relaxed each glass's atoms and volume at 0 K. Springs kept the hot anions from pairing. So fast a quench leaves more disorder than a real glass has, and the composition may really crystallise or unmix.", "cells": 6, "density": {"method": "The volume that VASP's r²SCAN+rVV10 gave after the learned potential's quench.", "known_error": "It was 4% from the measured density (root mean square) in 45 oxide glasses and dense films.", "g_per_cm3": 3.54}, "thermal_conductivity": {"method": "Calculated by the harmonic theory of Allen and Feldman, in r²SCAN+rVV10 without spin, by our plane-wave PAW DFT code. That relaxed each cell's atoms again at its volume, to 0.003 eV/Å, and found its force constants by perturbation theory, at 500 eV and Γ. They were interpolated to 4×4×4 wavevectors, with the long-ranged forces of the Born charges. A mode's diffusivity sums its couplings to the others by the heat flux, and we gave that sum's delta function a Gaussian's standard deviation of 1.2 to 1.3 meV, which is four spacings of the lower half of the modes. The modes have Bose–Einstein statistics, and the structure is frozen at every temperature. Anharmonicity, the long free paths of sound waves, any electrons' heat and a film's interfaces are left out.", "known_error": "It usually reads low, and it failed its check on films. For about 55 bulk oxide glasses at room temperature, it gave a median 0.8 of the measured value, and 0.65 to 1.1 for eight in ten. About a quarter of those were measured as diffusivities, which we multiplied by our own heat capacities. For 19 oxide and nitride films the median was 0.8 too, but that range was 0.5 to 1.6, and it predicted the changes between one laboratory's films no better than assuming none. In–Zn and In–Ga–Zn oxides read 0.45 to 0.75, and no oxide of Hf or Zr could be checked. Other temperatures are nearly unchecked, and the cold values can be much lower still, as Si₃N₄'s was at 100 K.", "numerical_tests": "In tests on three to fourteen oxide cells each, other k-points, a higher cutoff or HSE06 moved the value at 300 K by under 2%. Twice the atoms moved Al₂O₃'s by 2%, and SiO₂'s by −1 ± 8%. VASP's force constants, with our own sum, agreed within 3% in two cells.", "at_300_k_w_per_m_k": 0.908, "its_standard_error_over_the_cells": 0.01, "by_cell_at_300_k_w_per_m_k": {"1": 0.922, "2": 0.9, "3": 0.904, "4": 0.934, "5": 0.935, "6": 0.852}, "thermal_diffusivity_at_300_k_mm2_per_s": 0.419, "by_temperature_w_per_m_k": {"100 K": 0.425, "150 K": 0.61, "200 K": 0.743, "250 K": 0.838, "300 K": 0.908, "400 K": 0.997, "500 K": 1.05, "600 K": 1.08}}, "minimum_thermal_conductivity": {"method": "Cahill and Pohl's formula, for comparison, with the speeds of sound from Voigt's averages of VASP's r²SCAN+rVV10 elastic constants. For those a learned potential proposed how the ions follow a strain.", "known_error": "For about 75 oxides and nitrides, the value at 300 K was a median 1.0 times the measured one, and 0.7 to 1.6 for eight in ten. Such cells' Young's moduli average about a fifth under the measured ones, so the speeds are probably a tenth low.", "longitudinal_and_transverse_speeds_km_per_s": [6.09, 3.32], "at_300_k_w_per_m_k": 1.1, "at_high_temperature_w_per_m_k": 1.3}, "thermodynamics": {"method": "Our harmonic sums over the same r²SCAN+rVV10 modes of our DFT code, at constant volume.", "known_error": "They weren't checked against measurements. They leave out anharmonicity, expansion, the glass transition and the configurational entropy.", "heat_capacity_j_per_g_k": {"100 K": 0.235, "150 K": 0.361, "200 K": 0.465, "250 K": 0.547, "300 K": 0.612, "400 K": 0.7, "500 K": 0.753, "600 K": 0.786}, "vibrational_entropy_at_300_k_j_per_k_and_mole_of_atoms": 17.4, "zero_point_energy_mev_per_atom": 79.9}, "vibrations": {"method": "Our sums over the same harmonic r²SCAN+rVV10 modes and Allen–Feldman diffusivities of our DFT code, with the cells pooled. A participation ratio is 1 where all atoms share a mode's energy equally.", "known_error": "They weren't checked against measurements. In four cells of various glasses, VASP's wavenumbers agreed within about 5 cm⁻¹ (root mean square). So small a cell describes the lowest band poorly, and overstates a localised mode's participation ratio.", "columns": ["per cent of the modes", "their mean diffusivity in mm²/s", "per cent of the conductivity at 300 K", "their mean participation ratio at Γ", "per cent of the infrared intensity at Γ, by the Born charges of every cell"], "by_wavenumber_per_cm": {"0 to 100": [7.6, 0.631, 16.2, 0.15, 1.2], "100 to 200": [15.6, 0.485, 24.8, 0.32, 4.7], "200 to 300": [14.8, 0.464, 20.9, 0.48, 5.3], "300 to 400": [14.1, 0.442, 17.0, 0.44, 9.9], "400 to 500": [10.9, 0.344, 8.9, 0.41, 9.7], "500 to 600": [8.6, 0.272, 4.6, 0.32, 11.0], "600 to 700": [8.7, 0.239, 3.4, 0.28, 16.4], "700 to 800": [8.7, 0.186, 2.1, 0.21, 21.4], "800 to 900": [7.4, 0.213, 1.6, 0.18, 14.4], "900 to 1000": [3.2, 0.163, 0.4, 0.07, 5.1], "1000 to 1100": [0.4, 0.052, 0.0, 0.02, 0.8]}}, "dielectric_response": {"method": "Perturbation theory in r²SCAN+rVV10 by our DFT code, on a shifted 2×2×2 mesh, with the ions' part from the harmonic modes at Γ. One soft mode can dominate that part in a cell, so these are medians over every cell.", "known_error": "These weren't themselves checked against measurements. In 356 oxide cells both constants were a median 2% above those of a method in VASP, whose static constant erred by about 25% against measured oxides. That one was 1.6 to 1.8 times too high for five of nine films with much La or Zr, and only 0.4 to 0.6 of the four highest measured constants, those of Nb₂O₅, SrTa₂O₆, LaLuO₃ and a bismuth borate.", "electronic_dielectric_constant": 2.83, "static_dielectric_constant": 9.87, "mean_born_charges_e": {"Al": 2.57, "O": -1.87, "Sr": 2.42}}, "run_times": ["r²SCAN+rVV10 relaxation, perturbation theory with a field and Allen–Feldman sums in our DFT code, 6 runs (99 to 101 atoms): 341 to 432 s each on 16 vCPUs (AMD EPYC)."]}